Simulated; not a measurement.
{"material": "amorphous Hf₀.₈Si₀.₂O₂ on InGaAs₂", "family": "amorphous insulators on silicon, germanium and other cubic channels", "design": {"channel": "InGaAs2", "host": "Hf", "guest": "Si", "share": 0.2, "nitrogen": 0}, "what": "one cell of amorphous Hf₀.₈Si₀.₂O₂", "formula": "Hf28O70Si7", "method": "Quenched from the melt with the learned potential PET-MAD, which also gave the vibrations, and relaxed with its cell in r²SCAN (our DFT code). The gap with vibrations is from one snapshot, so its difference from the gap at rest is noisy. A gap is at Γ. It passes over one filled level for every 20 anions, and up to as many empty ones that are spread over fewer than ten atoms. The optical permittivity is from r²SCAN in VASP.", "check_against_measurements": {"summary": "This method failed its check, against internal photoemission from one group on 12 channels and photoemission from seven groups on silicon. Between channels, a change in the insulator's conduction edge over the channel's valence edge was 0.68 eV off (root mean square), where 0.5 was allowed and predicting no change gives 0.70. A change of insulator was 0.69 eV off for electrons, against 0.64, and 0.87 for holes, against 0.92. Without silica, both were about twice as far off as predicting no change. Against internal photoemission, the conduction edges of insulators other than silica lay 0.5 eV too low on silicon, on average, and 0.5 eV too high on germanium. Barriers for holes were 0.7 eV too high on average, and Al₂O₃'s and HfO₂'s on silicon 0.9 to 2.3 eV too high. Nine of the alloy channels weren't compared, SiGe among them. The channel's gap, which the barrier for electrons subtracts, is unchecked, as are the density, the permittivity and the bonds.", "properties": {}}, "caveats": ["By our own rule, a cell is partly crystallised if its cations' strongest Bragg peak is over half a perfect crystal's. Glassy ones have 0.15 to 0.4 of it, and some lie between.", "The hybrid's gaps of these glasses can miss those of real films by about 2 eV either way. Silica's is 9.9 eV against a measured 8.9 (Afanas'ev and Stesmans, 2000)."], "quench_ps": 13.8, "partly_crystallised": false, "density_g_cm3": 6.947, "optical_permittivity_zz": 3.291, "gap_ev": {"r2scan": 4.619, "hse06": 5.757, "dielectric_dependent_pbe0": 7.048, "dielectric_dependent_pbe0_with_vibrations": 6.89}, "cations": {"Hf": {"anions_around": 6.107, "median_bond_angstrom": 2.1}, "Si": {"anions_around": 4.0, "median_bond_angstrom": 1.634}}, "largest_force_left_ev_angstrom": 0.066, "structure_from_learned_potential": {"lattice_angstrom": [[11.527, 0.0, 0.0], [0.0, 11.527, 0.0], [0.0, 0.0, 11.527]], "sites_fractional": [["Hf", 0.0166, 0.8173, 0.2953], ["O", 0.2844, 0.2463, 0.9148], ["O", 0.4124, 0.7406, 0.727], ["Hf", 0.838, 0.5115, 0.6904], ["O", 0.7824, 0.0839, 0.1187], ["O", 0.53, 0.1091, 0.3782], ["O", 0.2724, 0.0129, 0.2526], ["O", 0.1198, 0.8805, 0.8734], ["O", 0.8072, 0.5987, 0.0666], ["O", 0.2183, 0.6194, 0.168], ["O", 0.7068, 0.9807, 0.2879], ["O", 0.4947, 0.9684, 0.1903], ["O", 0.8586, 0.2872, 0.4806], ["O", 0.2669, 0.6138, 0.565], ["Si", 0.1997, 0.5881, 0.3056], ["Hf", 0.4811, 0.7959, 0.5645], ["Si", 0.5127, 0.454, 0.9366], ["O", 0.1699, 0.7244, 0.3519], ["Hf", 0.9954, 0.2781, 0.5818], ["Hf", 0.7111, 0.3451, 0.4199], ["O", 0.7126, 0.2009, 0.7851], ["Hf", 0.5768, 0.3026, 0.6993], ["Hf", 0.1714, 0.7876, 0.5274], ["O", 0.5181, 0.384, 0.4138], ["O", 0.8513, 0.8055, 0.6842], ["O", 0.4274, 0.3926, 0.6525], ["O", 0.327, 0.1229, 0.492], ["Hf", 0.2825, 0.7953, 0.8269], ["O", 0.4261, 0.1888, 0.7088], ["O", 0.9774, 0.4589, 0.5706], ["O", 0.8868, 0.1447, 0.894], ["O", 0.6858, 0.9621, 0.8745], ["Hf", 0.7239, 0.8067, 0.814], ["Hf", 0.5848, 0.8345, 0.2893], ["O", 0.2538, 0.7008, 0.9636], ["Si", 0.229, 0.737, 0.095], ["O", 0.9066, 0.8451, 0.4318], ["O", 0.3436, 0.0648, 0.0407], ["O", 0.517, 0.3222, 0.8746], ["Hf", 0.2198, 0.0791, 0.904], ["Hf", 0.0088, 0.9103, 0.0097], ["O", 0.9244, 0.673, 0.2846], ["Hf", 0.0041, 0.782, 0.7565], ["Hf", 0.1969, 0.0991, 0.3818], ["Hf", 0.608, 0.1227, 0.2125], ["Si", 0.8354, 0.012, 0.2326], ["O", 0.1029, 0.806, 0.1184], ["Hf", 0.4795, 0.5642, 0.3819], ["O", 0.584, 0.1618, 0.0338], ["O", 0.2069, 0.1381, 0.7356], ["Si", 0.8571, 0.2025, 0.7694], ["Hf", 0.398, 0.5637, 0.687], ["Hf", 0.955, 0.0016, 0.511], ["Hf", 0.2881, 0.3083, 0.7387], ["O", 0.7812, 0.9873, 0.5469], ["O", 0.9134, 0.9076, 0.1706], ["O", 0.6437, 0.4839, 0.9746], ["O", 0.8155, 0.6182, 0.5547], ["O", 0.0853, 0.0608, 0.0077], ["O", 0.9036, 0.3337, 0.7401], ["O", 0.0664, 0.1439, 0.4915], ["O", 0.4703, 0.546, 0.8438], ["O", 0.3189, 0.8812, 0.5653], ["O", 0.7979, 0.4842, 0.3527], ["O", 0.7835, 0.6006, 0.8283], ["O", 0.6357, 0.785, 0.6616], ["O", 0.3198, 0.5271, 0.3409], ["O", 0.6609, 0.7607, 0.1642], ["Hf", 0.1267, 0.5391, 0.6471], ["O", 0.9189, 0.0589, 0.3326], ["O", 0.0548, 0.8969, 0.6218], ["O", 0.6023, 0.8825, 0.4645], ["O", 0.0909, 0.5102, 0.3462], ["O", 0.8986, 0.8339, 0.8986], ["O", 0.2515, 0.2497, 0.3259], ["O", 0.4322, 0.4159, 0.0458], ["O", 0.9967, 0.6012, 0.7527], ["O", 0.6984, 0.2461, 0.2863], ["O", 0.3267, 0.8377, 0.1186], ["O", 0.9217, 0.1326, 0.6638], ["O", 0.6468, 0.7185, 0.9369], ["O", 0.456, 0.2254, 0.2022], ["O", 0.7051, 0.7209, 0.3756], ["Hf", 0.7606, 0.7917, 0.5261], ["Hf", 0.4166, 0.248, 0.3714], ["O", 0.6323, 0.2242, 0.552], ["O", 0.505, 0.6155, 0.5523], ["O", 0.5883, 0.55, 0.2549], ["O", 0.5104, 0.9877, 0.631], ["Hf", 0.4271, 0.2458, 0.0256], ["O", 0.3286, 0.964, 0.818], ["Hf", 0.6233, 0.052, 0.5193], ["Hf", 0.7431, 0.6218, 0.2283], ["Si", 0.7214, 0.6006, 0.9576], ["Hf", 0.725, 0.1039, 0.9463], ["O", 0.4557, 0.746, 0.3764], ["O", 0.1729, 0.7311, 0.7122], ["O", 0.1098, 0.929, 0.4101], ["O", 0.0444, 0.6667, 0.5333], ["Hf", 0.3461, 0.0452, 0.6528], ["O", 0.6886, 0.4264, 0.6571], ["O", 0.2524, 0.4867, 0.7654], ["Si", 0.3576, 0.9725, 0.1514], ["Hf", 0.9422, 0.5618, 0.4241], ["O", 0.1567, 0.3488, 0.6275]]}, "structure_after_r2scan": {"lattice_angstrom": [[11.532, 0.013, 0.061], [0.013, 11.416, 0.322], [0.061, 0.322, 11.475]], "sites_fractional": [["Hf", 0.0171, 0.8153, 0.2981], ["O", 0.2833, 0.2396, 0.9054], ["O", 0.4076, 0.7374, 0.7257], ["Hf", 0.8417, 0.5054, 0.7053], ["O", 0.7739, 0.0799, 0.1173], ["O", 0.5264, 0.1274, 0.3748], ["O", 0.2794, 0.0159, 0.2588], ["O", 0.1179, 0.8881, 0.8737], ["O", 0.8047, 0.581, 0.0734], ["O", 0.2116, 0.6153, 0.1756], ["O", 0.7035, 0.9962, 0.3047], ["O", 0.4969, 0.9655, 0.1944], ["O", 0.8826, 0.3384, 0.4654], ["O", 0.2681, 0.6227, 0.5686], ["Si", 0.1987, 0.5852, 0.3163], ["Hf", 0.4757, 0.8028, 0.5623], ["Si", 0.5149, 0.4469, 0.9303], ["O", 0.1715, 0.7237, 0.3538], ["Hf", 0.0028, 0.2808, 0.5839], ["Hf", 0.713, 0.3424, 0.404], ["O", 0.7145, 0.1868, 0.7875], ["Hf", 0.5822, 0.2937, 0.6958], ["Hf", 0.167, 0.787, 0.5279], ["O", 0.5327, 0.3976, 0.3906], ["O", 0.8471, 0.7881, 0.6895], ["O", 0.4347, 0.3911, 0.643], ["O", 0.3238, 0.138, 0.486], ["Hf", 0.2797, 0.7943, 0.8234], ["O", 0.4316, 0.1827, 0.706], ["O", 0.9826, 0.461, 0.596], ["O", 0.8839, 0.0984, 0.8871], ["O", 0.6656, 0.9443, 0.8761], ["Hf", 0.7169, 0.7925, 0.8181], ["Hf", 0.5908, 0.8245, 0.2873], ["O", 0.2562, 0.706, 0.9701], ["Si", 0.2242, 0.738, 0.1008], ["O", 0.9009, 0.8482, 0.4274], ["O", 0.3433, 0.0573, 0.0399], ["O", 0.5167, 0.3169, 0.8684], ["Hf", 0.221, 0.0712, 0.9], ["Hf", 0.0009, 0.9215, 0.0058], ["O", 0.9263, 0.6677, 0.2936], ["Hf", 0.9984, 0.7804, 0.7643], ["Hf", 0.1965, 0.1082, 0.3757], ["Hf", 0.6058, 0.1274, 0.2079], ["Si", 0.8324, 0.0191, 0.2387], ["O", 0.0977, 0.808, 0.1159], ["Hf", 0.4824, 0.5817, 0.3799], ["O", 0.5774, 0.1518, 0.0266], ["O", 0.2079, 0.1358, 0.7284], ["Si", 0.8586, 0.1811, 0.7695], ["Hf", 0.4033, 0.5615, 0.6839], ["Hf", 0.9524, 0.0035, 0.506], ["Hf", 0.2937, 0.3046, 0.7317], ["O", 0.7807, 0.9801, 0.5514], ["O", 0.925, 0.9259, 0.18], ["O", 0.6425, 0.4648, 0.9829], ["O", 0.8167, 0.6053, 0.5591], ["O", 0.0884, 0.0665, 0.0068], ["O", 0.9089, 0.3149, 0.7492], ["O", 0.0654, 0.1506, 0.4858], ["O", 0.4869, 0.5463, 0.8341], ["O", 0.3109, 0.8874, 0.5677], ["O", 0.7777, 0.4954, 0.3421], ["O", 0.7791, 0.5975, 0.8371], ["O", 0.6314, 0.7823, 0.6645], ["O", 0.3235, 0.5281, 0.3519], ["O", 0.7198, 0.8066, 0.1748], ["Hf", 0.1276, 0.5438, 0.657], ["O", 0.9082, 0.0774, 0.3362], ["O", 0.0465, 0.8938, 0.6215], ["O", 0.6034, 0.8799, 0.458], ["O", 0.0921, 0.5033, 0.3628], ["O", 0.8932, 0.8325, 0.9021], ["O", 0.25, 0.2586, 0.3079], ["O", 0.4223, 0.4109, 0.0323], ["O", 0.9965, 0.5972, 0.7672], ["O", 0.7057, 0.2502, 0.2715], ["O", 0.3232, 0.8329, 0.1337], ["O", 0.9166, 0.1285, 0.6526], ["O", 0.6417, 0.7047, 0.9532], ["O", 0.4558, 0.232, 0.1932], ["O", 0.7018, 0.7122, 0.3874], ["Hf", 0.7598, 0.7844, 0.5301], ["Hf", 0.413, 0.2646, 0.3581], ["O", 0.6515, 0.2247, 0.5455], ["O", 0.5094, 0.6178, 0.5501], ["O", 0.5722, 0.6372, 0.2385], ["O", 0.5098, 0.9885, 0.6129], ["Hf", 0.4215, 0.2387, 0.0174], ["O", 0.3331, 0.9604, 0.8145], ["Hf", 0.6301, 0.0497, 0.5012], ["Hf", 0.7582, 0.6432, 0.225], ["Si", 0.7168, 0.585, 0.9667], ["Hf", 0.714, 0.0809, 0.9449], ["O", 0.4436, 0.7586, 0.3864], ["O", 0.1663, 0.7283, 0.7168], ["O", 0.1046, 0.9323, 0.4057], ["O", 0.0433, 0.6624, 0.5324], ["Hf", 0.3471, 0.0466, 0.6464], ["O", 0.6917, 0.4225, 0.6819], ["O", 0.2602, 0.4792, 0.7662], ["Si", 0.3591, 0.9674, 0.1578], ["Hf", 0.9326, 0.5356, 0.4327], ["O", 0.1617, 0.3501, 0.6232]]}, "run_times": ["r²SCAN and HSE06 on the channel's crystal in our DFT code (8 atoms): 279 s on 16 vCPUs (AMD EPYC).", "melt, quench and vibrations of the glass with PET-MAD, 6 runs (105 atoms): 2,193 to 2,435 s each on 4 vCPUs (AMD EPYC).", "r²SCAN relaxation of the glass in our DFT code, 6 runs (105 atoms): 224 to 977 s each on 16 vCPUs (AMD EPYC, Intel Xeon).", "levels of the glass in our DFT code, once with HSE06 and twice with dielectric-dependent PBE0, 6 runs (105 atoms): 405 to 776 s each on 16 vCPUs (AMD EPYC, Intel Xeon).", "melt and quench of the insulator on the channel with PET-MAD, 10 runs (235 atoms): 498 to 1,116 s each on 16 vCPUs (AMD EPYC, Intel Xeon).", "r²SCAN relaxation of the stack in our DFT code, 10 runs (235 atoms): 388 to 716 s each on 16 vCPUs (Intel Xeon)."]}